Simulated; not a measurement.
{"formula": "MnRuIr2", "space_group": "I4/mmm", "property": "Mössbauer parameters", "of": {"nucleus": "99Ru"}, "method": {"name": "r²SCAN", "program": "dft", "known_error": "In our tests its isomer shifts missed 11 measured ones by 0.06 mm/s on average, of a range of 1.9."}, "notes": ["The parameters are for atoms at rest. Velocities are for the γ ray of 89.4 keV. The coupling is eQVzz, for the excited level's tabulated quadrupole moment Q of +231 mb (Stone, IAEA, INDC(NDS)-0833, 2021).", "The hyperfine field rests on the calculated magnetic order, leaves out its orbital and dipolar parts, which can be as large, and isn't given as a value. In our tests on two oxides, with parallel spins, it was 0.9 and 2.9 times the measured one.", "The isomer shift is against Ru metal, from the density at the nucleus by a straight line that is fitted to the measured shifts of 11 sites. Four of those are complex ions, which we calculated in salts of our own choice. We haven't compared this nucleus's calculated couplings with measured ones.", "Spin–orbit coupling is left out, which can move the gradients at and beside Ir. In our tests it moved some heavy elements' by next to nothing, and Bi's in Bi₂Se₃ by over half.", "The gradients are those of the magnetic state, whose order, uneven filling of the orbitals or slight distortion can give a site a gradient or an asymmetry that the structure's symmetry forbids.", "The remaining notes are on the crystal's structure and ground state.", "r²SCAN can give a metal moments that are too large, or that the real one lacks, and can choose the wrong order."], "values": {"sites": {"Ru": {"isomer_shift_mm_per_s": -0.14, "quadrupole_coupling_mm_per_s": 0.02, "Vzz_1e21_V_per_m2": 0.21, "asymmetry": 0, "Vzz_axis": "along c", "contact_hyperfine_field_T": null}}}, "structure": {"cell": {"a": 3.804, "c": 7.614}, "sites": [["Mn", "2a", 0, 0, 0], ["Ru", "2b", 0, 0, 0.5], ["Ir", "4d", 0, 0.5, 0.25]], "relaxed_in": "r²SCAN", "starting_structure": "a calculated one from the Alexandria database"}, "ground_state": {"method": "r²SCAN", "program": "dft", "energy_above_hull_meV_per_atom": 58, "magnetic_order": "antiferromagnetic"}, "notes_on_the_results": {"notes": ["At Ru the calculation gives a contact hyperfine field of size 13.1 T.", "By Löwdin's projections, Ru's d orbitals hold 7.28 electrons, and dxy + dx²−y² − (dxz + dyz)/2 − dz² is +0.15, with z along the axis of Vzz. These counts move charge from anions to cations, so they compare only between sites with like neighbours, and to about 0.03 electron. A positive imbalance makes Vzz more positive, but uneven p orbitals, which aren't counted, often outweigh it."]}, "run_times": {"this_property": ["r²SCAN single point with electric field gradients, 2 runs (8 atoms, spin-polarised): 20 s (1,690 k-points) and 50 s (3,584 k-points) on 16 vCPUs (Intel Xeon).", "r²SCAN single point (8 atoms, 810 k-points, spin-polarised): 87 s on 4 vCPUs (Intel Xeon).", "Together these used 24 vCPU-minutes."]}}